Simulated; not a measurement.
{"formula": "MgV3O(PO4)3", "space_group": "P2_1/m", "property": "electric field gradients and quadrupole couplings", "method": {"name": "r²SCAN+U (U = 1 eV on V)", "program": "dft", "known_error": "In our tests on 74 crystals, none a known magnet or with a U, 83 quadrupole couplings lay typically 10% from the measured ones, but small ones can be far off, and in four salts with nearly degenerate d orbitals Fe's Mössbauer splittings were mostly 1.6 to 3 times too large."}, "notes": ["The gradients are for atoms at rest. Vzz is the tensor's principal value of largest size. A coupling is the size of eQVzz/h, for the isotope's tabulated quadrupole moment Q (Stone, IAEA, INDC(NDS)-0833, 2021). A site's number counts its element's sites in the structure's order.", "The gradients are those of the magnetic state, whose order, uneven filling of the orbitals or slight distortion can give a site a gradient or an asymmetry that the structure's symmetry forbids. Where it makes a site's atoms differ, the largest is given. An NQR line leaves out the hyperfine field of that order, which would split it.", "The remaining notes are on the crystal's structure and ground state.", "In our tests on oxides, the gap in r²SCAN with a U missed measured ones by 0.5 eV on average, and was about as often too wide as too narrow.", "r²SCAN+U can choose the wrong magnetic order, or give one to a crystal that really has none."], "caution": "Some of these results are doubtful; see the notes after them.", "structure": {"cell": {"a": 7.492, "b": 6.392, "c": 9.897, "beta": 100.33}, "sites": [["Mg", "2e", 0.3694, 0.25, 0.8058], ["V", "2a", 0, 0, 0], ["V", "2e", 0.3514, 0.25, 0.2049], ["V", "2e", 0.7804, 0.25, 0.4284], ["P", "2e", 0.2182, 0.25, 0.5029], ["P", "2e", 0.6756, 0.25, 0.1027], ["P", "2e", 0.7293, 0.25, 0.7607], ["O", "2e", 0.0257, 0.25, 0.4168], ["O", "2e", 0.1211, 0.25, 0.0962], ["O", "2e", 0.3489, 0.25, 0.4007], ["O", "2e", 0.4831, 0.25, 0.0181], ["O", "2e", 0.6289, 0.25, 0.249], ["O", "2e", 0.7736, 0.25, 0.6173], ["O", "2e", 0.9108, 0.25, 0.8649], ["O", "4f", 0.2162, 0.5483, 0.9088], ["O", "4f", 0.2504, 0.0648, 0.6036], ["O", "4f", 0.3894, 0.5651, 0.2126]], "relaxed_in": "r²SCAN+U (U = 1 eV on V)", "starting_structure": "a calculated one from the Materials Project"}, "values": {"sites": {"Mg": {"Vzz_1e21_V_per_m2": -1.19, "asymmetry": 0.13, "isotope": "25Mg", "quadrupole_coupling_size_MHz": 5.7, "highest_NQR_line_MHz": 1.71}, "V1": {"Vzz_1e21_V_per_m2": -6.7, "asymmetry": 0.38, "Vzz_axis": "at 53° to its shortest bond (to O)", "isotope": "51V", "quadrupole_coupling_size_MHz": 8.43, "highest_NQR_line_MHz": 1.78}, "V2": {"Vzz_1e21_V_per_m2": -10.3, "asymmetry": 0.95, "Vzz_axis": "along b (towards a neighbouring O)", "isotope": "51V", "quadrupole_coupling_size_MHz": 13.0, "highest_NQR_line_MHz": 2.51}, "V3": {"Vzz_1e21_V_per_m2": -12.1, "asymmetry": 0.73, "Vzz_axis": "along b (towards a neighbouring O)", "isotope": "51V", "quadrupole_coupling_size_MHz": 15.3, "highest_NQR_line_MHz": 3.08}, "P1": {"Vzz_1e21_V_per_m2": 1.31, "asymmetry": 0.33}, "P2": {"Vzz_1e21_V_per_m2": 2.76, "asymmetry": 0.31}, "P3": {"Vzz_1e21_V_per_m2": 0.69, "asymmetry": 0.97}, "O1": {"Vzz_1e21_V_per_m2": 9.79, "asymmetry": 0.52, "isotope": "17O", "quadrupole_coupling_size_MHz": 6.06, "highest_NQR_line_MHz": 1.73}, "O2": {"Vzz_1e21_V_per_m2": -0.82, "asymmetry": 0.83, "isotope": "17O", "quadrupole_coupling_size_MHz": 0.508, "highest_NQR_line_MHz": 0.138}, "O3": {"Vzz_1e21_V_per_m2": 9.82, "asymmetry": 0.48, "isotope": "17O", "quadrupole_coupling_size_MHz": 6.08, "highest_NQR_line_MHz": 1.75}, "O4": {"Vzz_1e21_V_per_m2": 8.58, "asymmetry": 0.8, "isotope": "17O", "quadrupole_coupling_size_MHz": 5.31, "highest_NQR_line_MHz": 1.45}, "O5": {"Vzz_1e21_V_per_m2": -9.18, "asymmetry": 0.87, "isotope": "17O", "quadrupole_coupling_size_MHz": 5.68, "highest_NQR_line_MHz": 1.54}, "O6": {"Vzz_1e21_V_per_m2": 9.82, "asymmetry": 0.26, "isotope": "17O", "quadrupole_coupling_size_MHz": 6.08, "highest_NQR_line_MHz": 1.8}, "O7": {"Vzz_1e21_V_per_m2": 8.46, "asymmetry": 0.76, "isotope": "17O", "quadrupole_coupling_size_MHz": 5.24, "highest_NQR_line_MHz": 1.44}, "O8": {"Vzz_1e21_V_per_m2": 8.83, "asymmetry": 0.51, "isotope": "17O", "quadrupole_coupling_size_MHz": 5.47, "highest_NQR_line_MHz": 1.57}, "O9": {"Vzz_1e21_V_per_m2": 7.92, "asymmetry": 0.64, "isotope": "17O", "quadrupole_coupling_size_MHz": 4.9, "highest_NQR_line_MHz": 1.38}, "O10": {"Vzz_1e21_V_per_m2": 8.37, "asymmetry": 0.71, "isotope": "17O", "quadrupole_coupling_size_MHz": 5.18, "highest_NQR_line_MHz": 1.44}}}, "ground_state": {"method": "r²SCAN+U", "program": "dft", "energy_above_hull_meV_per_atom": 60, "magnetic_order": "ferrimagnetic", "kind_of_order_is_decided_in_this_method": false}, "notes_on_the_results": {"notes": ["By Löwdin's projections, V1's d orbitals hold 3.19 electrons, and dxy + dx²−y² − (dxz + dyz)/2 − dz² is −0.44, with z along the axis of Vzz; V2's d orbitals hold 3.21 electrons, and dxy + dx²−y² − (dxz + dyz)/2 − dz² is −0.70, with z along the axis of Vzz; V3's d orbitals hold 3.17 electrons, and dxy + dx²−y² − (dxz + dyz)/2 − dz² is −0.77, with z along the axis of Vzz. These counts move charge from anions to cations, so they compare only between sites with like neighbours, and to about 0.03 electron. A positive imbalance makes Vzz more positive, but uneven p orbitals, which aren't counted, often outweigh it.", "Where the asymmetry is near 1, Vzz's sign and axis say little.", "The remaining notes are on the crystal's structure and ground state.", "The magnetic order is undecided, since the lowest states are too close to rank with confidence.", "The electrons with a U may settle in several states, and this is the lowest that a search found in this cell."]}, "run_times": {"this_property": ["r²SCAN+U single point with electric field gradients (40 atoms, 96 k-points, spin-polarised): 1.9 min on 16 vCPUs (Intel Xeon).", "r²SCAN+U single point (40 atoms, 96 k-points, spin-polarised): 2.4 min on 16 vCPUs (Intel Xeon).", "Together these used 69 vCPU-minutes."]}}